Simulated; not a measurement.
{"formula": "SiS2", "space_group": "P2_1/c", "property": "core-level shift in X-ray photoemission", "of": {"line": "S 2p", "reference": "2H-TaS₂, in space group 194"}, "method": {"name": "r²SCAN without spin–orbit coupling, with a core electron taken out of one atom in a supercell of 48 atoms, and the valence electrons relaxed (ΔSCF). Our own script subtracts the reference crystal's result", "program": "VASP 6.6.1, with our DFT code and pydefect 0.10.1 for a charged supercell's images", "known_error": "In our tests on 31 lines of mostly covalent crystals with a gap and no oxygen or halogen, it missed the measured shifts by 0.3 eV on average, usually too high, and by about 0.9 in diamond, AlN and ZnS, while in ionic oxides most shifts were about 1 eV too high."}, "notes": ["The hole leaves the supercell charged. The screening part includes a correction of +0.46 eV for its periodic images, with the electrons' permittivity of 3.7 to 4.8 that our DFT code gives in r²SCAN.", "Counted from the valence band's top, as the known error's measurements of such crystals are too, a shift tells as much of that top as of the atom's charge. Counted from the Fermi level, as most spectra are, the line would lie higher by up to that top's real distance from the conduction band. The top is r²SCAN's, whose error differs between kinds of state, so a small shift between two crystals with unlike tops may be the functional's.", "The sites of S are numbered as the structure lists them, and a value without a site is the mean over its atoms.", "A positive shift is a higher binding energy than the reference's. The initial-state part is from the level's depth in the ground state, and the screening part is positive where the hole is screened less well than in the reference. Satellites, vibrations and surfaces are left out.", "The level's depth is from the crystal's own cell, and the screening part from two runs of the supercell with the same settings, with the hole and without. There the hole's atom is a species of its own, and the others may have softer PAW files.", "The reference was calculated at its measured structure.", "The remaining notes are on the crystal's structure and ground state.", "The gap in r²SCAN+rVV10 is typically 20 to 30% too narrow, by our tests."], "structure": {"cell": {"a": 6.192, "b": 7.814, "c": 5.843, "beta": 103.78}, "sites": [["Si", "4e", 0.1223, 0.1352, 0.1171], ["S", "4e", 0.2286, 0.6065, 0.5115], ["S", "4e", 0.2521, 0.1412, 0.4903]], "relaxed_in": "r²SCAN+rVV10", "starting_structure": "a calculated one from the Materials Project"}, "values": {"binding_energy_from_the_valence_band_top_eV": 161.03, "binding_energy_shift_eV": 0.22, "initial_state_part_eV": -0.92, "screening_part_eV": 1.14, "binding_energy_from_the_valence_band_top_by_site_eV": {"S1": 161.03, "S2": 161.02}, "binding_energy_shift_by_site_eV": {"S1": 0.22, "S2": 0.21}, "initial_state_part_by_site_eV": {"S1": -0.92, "S2": -0.92}, "screening_part_by_site_eV": {"S1": 1.14, "S2": 1.13}, "counted_from": "the valence band's top", "reference_counted_from": "the Fermi level"}, "ground_state": {"method": "r²SCAN+rVV10", "program": "our DFT code", "energy_above_hull_meV_per_atom": 0, "magnetic_order": "none"}, "run_times": {"this_property": ["Our DFT code, r²SCAN DFPT permittivity and Born charges with their ground state (12 atoms, 36 k-points, further k-points of its own for the field's response): 23 s on 4 vCPUs (AMD EPYC 9R45).", "pydefect, image-charge correction: 1 s on 4 vCPUs (Intel Xeon).", "Its runs, timed or not, include those on its reference."]}}